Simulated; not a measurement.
{"formula": "SrCa2", "space_group": "Cmcm", "property": "plasma frequency and Fermi velocity", "method": {"name": "r²SCAN", "program": "The DFT code and BoltzTraP2 26.3.1", "known_error": "In our tests on 28 metals, its plasma frequencies missed the measured ones by 13% in the median and were mostly too high, most of all in the magnets Fe and FeSn, at 1.7 and 2.6 times the measured."}, "notes": ["BoltzTraP2 interpolated the bands from 6292 irreducible k-points. The sums over the Fermi surface are at 300 K, without spin–orbit coupling. The plasma frequency is Drude's, unscreened. All electrons are taken to have one mean free path λ, which isn't calculated. Correlations that make electrons heavier are left out."], "caution": "The crystal's structure or ground state is in some doubt; see the notes after the results.", "structure": {"cell": {"a": 4.064, "b": 21.08, "c": 6.629}, "sites": [["Sr", "4c", 0, 0.1103, 0.25], ["Ca", "4c", 0, 0.4435, 0.25], ["Ca", "4c", 0, 0.779, 0.25]], "relaxed_in": "r²SCAN", "starting_structure": "a calculated one from the Alexandria database"}, "values": {"plasma_frequency_eV": 1.41, "rms_fermi_velocity_1e5_m_per_s": 2.7, "resistivity_times_mean_free_path_1e-16_ohm_m2": 81.0, "lowest_plasma_frequency_eV": 1.12, "highest_plasma_frequency_eV": 1.76, "resistivity_times_mean_free_path_along_best_axis_1e-16_ohm_m2": 56.2, "resistivity_times_mean_free_path_along_worst_axis_1e-16_ohm_m2": 123}, "ground_state": {"method": "r²SCAN", "program": "dft", "energy_above_hull_meV_per_atom": 0, "magnetic_order": "none", "kind_of_order_is_decided_in_this_method": false}, "notes_on_the_results": {"notes": ["The plasma frequency is 1.76 eV along c, 1.28 along a and 1.12 along b, with a root mean square of 1.41. On their own k-mesh, these sums have 0.49 states per eV and atom at the Fermi level.", "The resistivity times λ is 56.2 × 10⁻¹⁶ Ω m² along c, 89.9 along a and 123 along b, with a harmonic mean of 81.0.", "The remaining notes are on the crystal's structure and ground state.", "No moments are counted, by the atomic spheres and the net moment, but the run that gives the ground state's energy is spin-polarised, which the real crystal may not be. Its spin density's absolute value adds up to 0.57 μB per atom. Other results here may be for a state without spin. A rougher run with a net moment of 1 μB held in the primitive cell lay 18.3 meV per atom lower, so a state with moments probably lies lower."]}, "run_times": {"this_property": ["r²SCAN single point with band energies, 2 runs (6 atoms, bands at 62 k-points): 30 s (200 k-points) and 33 s (336 k-points) on 4 vCPUs (Intel Xeon).", "r²SCAN single point with band energies, 33 runs (6 atoms): from 6 s (200 k-points, bands at 351 k-points) to 91 s (200 k-points, bands at 1,573 k-points) on 16 vCPUs, summing to 20 min.", "BoltzTraP2, band interpolation and Boltzmann transport, 5 runs (6 atoms, 13 bands): from 4 s (62 irreducible k-points) to 32 s (2,300 irreducible k-points) on 4 vCPUs (AMD EPYC), summing to 54 s.", "BoltzTraP2, band interpolation and Boltzmann transport (6 atoms, 13 bands, 6,292 irreducible k-points): 2.9 min on 32 vCPUs (AMD EPYC).", "Together these used 7.1 vCPU-hours."]}}